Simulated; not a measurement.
{"formula": "CsI", "space_group": "Pm-3m", "property": "relaxed structure and ground state", "method": {"name": "revPBE+D3", "program": "dft", "in_general": "The crystal is relaxed with density functional theory in a plane-wave PAW code, using revPBE+D3, with spin. That is revPBE, a GGA functional, with the D3(BJ) correction for dispersion forces. DFT starts from a learned potential's guess (PET-MAD or PET-OMat) where that lies near the starting structure, and from the starting structure too where the guess goes far. A few collinear magnetic orders are tried wherever a moment survives, and the relaxation keeps the starting symmetry unless such an order lowers it. All this is at 0 K, for perfectly ordered crystals, without zero-point energy, spin–orbit coupling or a Hubbard U.", "caveats": ["Spin–orbit coupling, which is left out, may narrow this gap. In our tests on 207 iodides, pooled over methods from PBE and r²SCAN to hybrids and G₀W₀, it took 0.2 eV off the gap in the median, and up to 0.5."]}, "structure": {"cell": {"a": 4.614}, "sites": [["Cs", "1a", 0, 0, 0], ["I", "1b", 0.5, 0.5, 0.5]], "relaxed_in": "revPBE+D3", "starting_structure": "a measured one from the Crystallography Open Database", "before_relaxation": {"space_group": "Pm-3m", "cell": {"a": 4.567}, "sites": [["Cs", "1a", 0, 0, 0], ["I", "1b", 0.5, 0.5, 0.5]]}}, "values": {"volume_Å3_per_atom": 49.1, "density_g_per_cm3": 4.39, "formation_energy_eV_per_atom": -1.571, "band_gap_eV": 4.02, "least_direct_gap_eV": 4.11, "magnetic_order": "none"}, "measured": ["Measured at an unlisted temperature: a = 4.567 Å (Wyckoff, Crystal Structures, volume 1, 1963; COD 9008790). The relaxed volume is 3.1% larger."], "notes_on_the_results": {"notes": ["Relaxed CsI: space group Pm-3m, 2 atoms in the primitive cell, 49.10 Å³ per atom, 4.39 g/cm³", "Neighbours: Cs has 8 I at 4.00 Å [CsI₈ cube]. I has 8 Cs at 4.00 Å.", "Formation energy: −1.571 eV per atom, from bcc Cs (space group Im-3m) and solid I₂ (space group Cmce).", "Magnetism: no moments survive from a start with parallel spins.", "Band gap (revPBE+D3): 4.02 eV, indirect, from M to Γ. The least direct gap is 4.11 eV, at Γ. Spin–orbit coupling, which is left out, may narrow this gap. In our tests on 207 iodides, pooled over methods from PBE and r²SCAN to hybrids and G₀W₀, it took 0.2 eV off the gap in the median, and up to 0.5."]}, "run_times": {"this_calculation": ["revPBE+D3 single point (2 atoms, 5×5×5 k-mesh, spin-polarised): 1 s on 4 vCPUs (Intel Xeon).", "revPBE+D3 relaxation, 2 runs (2 atoms): 3 s (5×5×5 k-mesh, 4 steps) and 3 s (500 k-points, 2 steps) on 4 vCPUs (Intel Xeon).", "revPBE+D3 single point with band energies, 2 runs (2 atoms, 5×5×5 k-mesh): 1 s (bands at 20 k-points) and 2 s (bands at 51 k-points) on 4 vCPUs (Intel Xeon).", "s-dftd3, D3 dispersion energies at several volumes (2 atoms): 1 s on 4 vCPUs (AMD EPYC).", "Together these used 44 vCPU-seconds."]}}